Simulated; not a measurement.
{"material": "amorphous Mg₀.₉Er₀.₁O₁.₀₅ on Si", "family": "amorphous insulators on silicon, germanium and other cubic channels", "design": {"channel": "Si", "host": "Mg", "guest": "Er", "share": 0.1, "nitrogen": 0}, "what": "one cell of amorphous Mg₀.₉Er₀.₁O₁.₀₅", "formula": "Er6Mg56O65", "method": "Quenched from the melt with the learned potential PET-MAD, which also gave the vibrations, and relaxed with its cell in r²SCAN (our DFT code). The gap with vibrations is from one snapshot, so its difference from the gap at rest is noisy. A gap is at Γ. It passes over one filled level for every 20 anions, and up to as many empty ones that are spread over fewer than ten atoms. The optical permittivity is from r²SCAN in VASP.", "check_against_measurements": {"summary": "This method failed its check, against internal photoemission from one group on 12 channels and photoemission from seven groups on silicon. Between channels, a change in the insulator's conduction edge over the channel's valence edge was 0.68 eV off (root mean square), where 0.5 was allowed and predicting no change gives 0.70. A change of insulator was 0.69 eV off for electrons, against 0.64, and 0.87 for holes, against 0.92. Without silica, both were about twice as far off as predicting no change. Against internal photoemission, the conduction edges of insulators other than silica lay 0.5 eV too low on silicon, on average, and 0.5 eV too high on germanium. Barriers for holes were 0.7 eV too high on average, and Al₂O₃'s and HfO₂'s on silicon 0.9 to 2.3 eV too high. Nine of the alloy channels weren't compared, SiGe among them. The channel's gap, which the barrier for electrons subtracts, is unchecked, as are the density, the permittivity and the bonds.", "properties": {}}, "known_limit": "Where our DFT code holds a lanthanide's 4f shell in the core, it uses pslibrary's PAW files with an added f projector. That projector was set by agreement with VASP, so a repeat in VASP isn't wholly independent.", "caveats": ["The learned potential treated Er as Y. DFT has Er with its 4f shell in the core, so the edges leave out any 4f levels.", "By our own rule, a cell is partly crystallised if its cations' strongest Bragg peak is over half a perfect crystal's. Glassy ones have 0.15 to 0.4 of it, and some lie between.", "The hybrid's gaps of these glasses can miss those of real films by about 2 eV either way. Silica's is 9.9 eV against a measured 8.9 (Afanas'ev and Stesmans, 2000)."], "quench_ps": 14.1, "partly_crystallised": false, "density_g_cm3": 3.732, "optical_permittivity_zz": 3.008, "gap_ev": {"r2scan": 3.497, "hse06": 4.462, "dielectric_dependent_pbe0": 5.969, "dielectric_dependent_pbe0_with_vibrations": 5.754}, "cations": {"Er": {"anions_around": 6.5, "median_bond_angstrom": 2.281}, "Mg": {"anions_around": 4.518, "median_bond_angstrom": 2.026}}, "largest_force_left_ev_angstrom": 0.028, "structure_from_learned_potential": {"lattice_angstrom": [[11.523, 0.0, 0.0], [0.0, 11.523, 0.0], [0.0, 0.0, 11.523]], "sites_fractional": [["Er", 0.4516, 0.1462, 0.1573], ["O", 0.2749, 0.6126, 0.732], ["O", 0.1888, 0.3019, 0.7189], ["Mg", 0.8461, 0.3845, 0.2741], ["Mg", 0.2936, 0.5384, 0.3849], ["Mg", 0.794, 0.2514, 0.704], ["O", 0.4571, 0.5071, 0.3497], ["Mg", 0.6439, 0.0599, 0.6229], ["Mg", 0.0955, 0.7865, 0.0284], ["O", 0.3492, 0.7087, 0.2838], ["O", 0.7506, 0.6387, 0.2105], ["O", 0.9439, 0.2706, 0.6097], ["Mg", 0.5062, 0.6887, 0.3598], ["O", 0.5032, 0.5502, 0.13], ["Er", 0.883, 0.6413, 0.6936], ["O", 0.9127, 0.7739, 0.0535], ["Er", 0.3669, 0.9508, 0.9479], ["O", 0.8303, 0.9572, 0.2194], ["O", 0.1622, 0.6279, 0.4429], ["Mg", 0.2373, 0.7872, 0.7253], ["O", 0.2982, 0.4352, 0.5332], ["Mg", 0.1301, 0.0793, 0.119], ["Mg", 0.0906, 0.5735, 0.273], ["O", 0.669, 0.6879, 0.6873], ["O", 0.2659, 0.9009, 0.5963], ["O", 0.0798, 0.3424, 0.4128], ["O", 0.5578, 0.1151, 0.3274], ["Mg", 0.686, 0.3255, 0.0893], ["Mg", 0.1921, 0.3129, 0.2845], ["Mg", 0.5737, 0.23, 0.9124], ["O", 0.6427, 0.3891, 0.9381], ["O", 0.403, 0.8218, 0.7936], ["Mg", 0.3426, 0.4502, 0.7069], ["Mg", 0.1836, 0.3128, 0.5432], ["Mg", 0.165, 0.4928, 0.0475], ["O", 0.1052, 0.8675, 0.4052], ["Mg", 0.1266, 0.0276, 0.8664], ["Mg", 0.7708, 0.9652, 0.8011], ["Mg", 0.6407, 0.5507, 0.7832], ["O", 0.4333, 0.3129, 0.0559], ["Mg", 0.9482, 0.1058, 0.613], ["Mg", 0.9229, 0.9502, 0.0565], ["O", 0.6753, 0.3741, 0.2473], ["Mg", 0.125, 0.9902, 0.518], ["Mg", 0.8831, 0.1677, 0.9453], ["Mg", 0.4623, 0.4187, 0.4885], ["O", 0.2834, 0.0913, 0.8212], ["O", 0.2385, 0.4728, 0.2297], ["Mg", 0.9111, 0.6289, 0.1502], ["O", 0.0689, 0.7367, 0.6496], ["Mg", 0.6235, 0.9979, 0.0064], ["O", 0.9735, 0.0522, 0.4579], ["Mg", 0.5438, 0.6943, 0.045], ["O", 0.8548, 0.73, 0.5254], ["O", 0.6325, 0.1635, 0.081], ["O", 0.8475, 0.2626, 0.0879], ["O", 0.0791, 0.2055, 0.2177], ["Mg", 0.2088, 0.1323, 0.6813], ["O", 0.7327, 0.4259, 0.6945], ["Mg", 0.7222, 0.8261, 0.5884], ["O", 0.0707, 0.0253, 0.6983], ["Er", 0.2811, 0.808, 0.4295], ["O", 0.8659, 0.8208, 0.7871], ["O", 0.964, 0.6939, 0.3066], ["O", 0.0226, 0.0835, 0.982], ["Mg", 0.1543, 0.5851, 0.6153], ["Er", 0.3874, 0.1194, 0.4341], ["O", 0.9727, 0.4666, 0.1821], ["Mg", 0.4396, 0.8976, 0.6365], ["Mg", 0.4832, 0.466, 0.9781], ["O", 0.7914, 0.0221, 0.9621], ["O", 0.0824, 0.9189, 0.1349], ["Mg", 0.417, 0.8502, 0.1978], ["O", 0.147, 0.856, 0.8714], ["O", 0.5055, 0.4948, 0.6453], ["O", 0.8065, 0.5864, 0.866], ["O", 0.2828, 0.1061, 0.0528], ["O", 0.5077, 0.0686, 0.8981], ["O", 0.8065, 0.0773, 0.6833], ["O", 0.8407, 0.4697, 0.4239], ["O", 0.6566, 0.8125, 0.9859], ["O", 0.8197, 0.1948, 0.3304], ["O", 0.4671, 0.0669, 0.6001], ["Mg", 0.7031, 0.4589, 0.5213], ["Mg", 0.5682, 0.9455, 0.3622], ["O", 0.627, 0.1984, 0.7432], ["Mg", 0.6552, 0.248, 0.3639], ["Mg", 0.621, 0.5309, 0.2571], ["Mg", 0.0265, 0.3474, 0.7474], ["Mg", 0.5757, 0.7826, 0.8138], ["O", 0.2137, 0.1449, 0.5148], ["O", 0.5976, 0.3193, 0.5068], ["Mg", 0.0069, 0.3131, 0.1028], ["Mg", 0.806, 0.7423, 0.9292], ["Mg", 0.4083, 0.4122, 0.2077], ["O", 0.3793, 0.7657, 0.0402], ["O", 0.0125, 0.4976, 0.6537], ["O", 0.3565, 0.2605, 0.2996], ["O", 0.4817, 0.9697, 0.1012], ["Mg", 0.3164, 0.6324, 0.1315], ["O", 0.5779, 0.8087, 0.258], ["Mg", 0.3602, 0.659, 0.8783], ["Mg", 0.0205, 0.865, 0.7451], ["Mg", 0.0216, 0.7353, 0.4737], ["Mg", 0.8082, 0.6396, 0.3828], ["O", 0.465, 0.772, 0.5102], ["O", 0.3153, 0.523, 0.9773], ["Mg", 0.7965, 0.4214, 0.8736], ["O", 0.4284, 0.313, 0.7968], ["Mg", 0.9962, 0.1936, 0.3684], ["O", 0.8936, 0.2942, 0.8394], ["Mg", 0.5719, 0.3421, 0.6845], ["Mg", 0.5471, 0.6443, 0.5806], ["Mg", 0.4525, 0.1362, 0.754], ["Er", 0.2828, 0.2656, 0.9291], ["O", 0.6276, 0.9129, 0.7142], ["O", 0.6413, 0.6025, 0.4376], ["O", 0.3813, 0.9547, 0.3423], ["O", 0.1331, 0.646, 0.1111], ["O", 0.5279, 0.6205, 0.8874], ["Mg", 0.7789, 0.1263, 0.1721], ["O", 0.6936, 0.958, 0.4783], ["Mg", 0.962, 0.4075, 0.5164], ["O", 0.1229, 0.3454, 0.9862], ["Mg", 0.8223, 0.0228, 0.3893], ["Mg", 0.7301, 0.8082, 0.1762], ["Mg", 0.0076, 0.8576, 0.2686]]}, "structure_after_r2scan": {"lattice_angstrom": [[11.605, -0.138, 0.12], [-0.138, 11.44, -0.011], [0.12, -0.011, 11.414]], "sites_fractional": [["Er", 0.4504, 0.1471, 0.156], ["O", 0.2717, 0.613, 0.7359], ["O", 0.1886, 0.3051, 0.7176], ["Mg", 0.8448, 0.3833, 0.2723], ["Mg", 0.2939, 0.5382, 0.3852], ["Mg", 0.7943, 0.2504, 0.6987], ["O", 0.4574, 0.5069, 0.3492], ["Mg", 0.6426, 0.0595, 0.6218], ["Mg", 0.094, 0.7872, 0.0292], ["O", 0.3466, 0.7045, 0.2873], ["O", 0.7556, 0.6392, 0.2101], ["O", 0.9473, 0.2681, 0.6033], ["Mg", 0.5039, 0.686, 0.3598], ["O", 0.506, 0.5496, 0.1293], ["Er", 0.882, 0.6442, 0.6918], ["O", 0.9143, 0.7745, 0.0491], ["Er", 0.3649, 0.9517, 0.9508], ["O", 0.8234, 0.9595, 0.2174], ["O", 0.1621, 0.6253, 0.4463], ["Mg", 0.237, 0.7884, 0.731], ["O", 0.3005, 0.4366, 0.5334], ["Mg", 0.1293, 0.0817, 0.1194], ["Mg", 0.0904, 0.5695, 0.2746], ["O", 0.672, 0.6881, 0.6868], ["O", 0.267, 0.9009, 0.6001], ["O", 0.0834, 0.3482, 0.4121], ["O", 0.5549, 0.1151, 0.3235], ["Mg", 0.688, 0.3282, 0.0863], ["Mg", 0.1947, 0.3106, 0.2832], ["Mg", 0.5728, 0.2298, 0.9123], ["O", 0.6432, 0.3919, 0.9346], ["O", 0.4018, 0.8234, 0.7981], ["Mg", 0.3392, 0.4491, 0.7085], ["Mg", 0.1845, 0.314, 0.5407], ["Mg", 0.164, 0.4907, 0.0432], ["O", 0.1138, 0.8654, 0.408], ["Mg", 0.1275, 0.0296, 0.8686], ["Mg", 0.7688, 0.9664, 0.8005], ["Mg", 0.6415, 0.5511, 0.785], ["O", 0.4347, 0.3109, 0.0542], ["Mg", 0.95, 0.1024, 0.6117], ["Mg", 0.9218, 0.9514, 0.0591], ["O", 0.6754, 0.3746, 0.2467], ["Mg", 0.129, 0.9907, 0.5181], ["Mg", 0.8835, 0.1687, 0.9449], ["Mg", 0.4631, 0.4207, 0.4899], ["O", 0.2836, 0.0933, 0.8227], ["O", 0.2407, 0.4723, 0.2275], ["Mg", 0.9162, 0.6304, 0.1492], ["O", 0.066, 0.7354, 0.6533], ["Mg", 0.6205, 0.9977, 0.0072], ["O", 0.9753, 0.0477, 0.4533], ["Mg", 0.5398, 0.6974, 0.0469], ["O", 0.8571, 0.7324, 0.5245], ["O", 0.63, 0.1656, 0.079], ["O", 0.8467, 0.2637, 0.0886], ["O", 0.0769, 0.2055, 0.22], ["Mg", 0.2114, 0.1362, 0.6822], ["O", 0.7344, 0.4273, 0.6912], ["Mg", 0.7268, 0.8288, 0.5897], ["O", 0.0713, 0.0276, 0.6989], ["Er", 0.2826, 0.8042, 0.4359], ["O", 0.8634, 0.824, 0.7829], ["O", 0.9692, 0.6936, 0.3071], ["O", 0.021, 0.0856, 0.9835], ["Mg", 0.1517, 0.5856, 0.6207], ["Er", 0.3895, 0.1169, 0.4333], ["O", 0.974, 0.4654, 0.181], ["Mg", 0.4395, 0.8966, 0.6376], ["Mg", 0.4845, 0.4667, 0.9769], ["O", 0.7901, 0.0227, 0.963], ["O", 0.0812, 0.9205, 0.1363], ["Mg", 0.4136, 0.8479, 0.2006], ["O", 0.1455, 0.8582, 0.8735], ["O", 0.5057, 0.4945, 0.6483], ["O", 0.8079, 0.5886, 0.8638], ["O", 0.2836, 0.1067, 0.0547], ["O", 0.5047, 0.0668, 0.8987], ["O", 0.8049, 0.0755, 0.6773], ["O", 0.8427, 0.4703, 0.4233], ["O", 0.6575, 0.8134, 0.9875], ["O", 0.8181, 0.1964, 0.3326], ["O", 0.4683, 0.067, 0.5969], ["Mg", 0.7031, 0.4607, 0.52], ["Mg", 0.5674, 0.9448, 0.3597], ["O", 0.6274, 0.1983, 0.7418], ["Mg", 0.6531, 0.2477, 0.3639], ["Mg", 0.6226, 0.5322, 0.2567], ["Mg", 0.0267, 0.3466, 0.7453], ["Mg", 0.574, 0.7825, 0.8138], ["O", 0.2184, 0.1463, 0.5132], ["O", 0.5945, 0.32, 0.5063], ["Mg", 0.0074, 0.31, 0.1035], ["Mg", 0.8053, 0.7443, 0.9281], ["Mg", 0.4103, 0.412, 0.2073], ["O", 0.3765, 0.7644, 0.0411], ["O", 0.0072, 0.4991, 0.6576], ["O", 0.3562, 0.2565, 0.298], ["O", 0.476, 0.9701, 0.1024], ["Mg", 0.3133, 0.6286, 0.1333], ["O", 0.5747, 0.8063, 0.2533], ["Mg", 0.3599, 0.6585, 0.8805], ["Mg", 0.0207, 0.8659, 0.7476], ["Mg", 0.0251, 0.7327, 0.4757], ["Mg", 0.8108, 0.6408, 0.3816], ["O", 0.4612, 0.7667, 0.5132], ["O", 0.3174, 0.5169, 0.9762], ["Mg", 0.797, 0.4228, 0.8655], ["O", 0.4277, 0.3103, 0.7966], ["Mg", 0.9936, 0.1979, 0.3727], ["O", 0.8909, 0.2937, 0.8359], ["Mg", 0.5716, 0.3418, 0.6849], ["Mg", 0.5498, 0.6447, 0.5818], ["Mg", 0.4519, 0.1343, 0.7539], ["Er", 0.2872, 0.2653, 0.9329], ["O", 0.626, 0.913, 0.7141], ["O", 0.6426, 0.6033, 0.4365], ["O", 0.3809, 0.9508, 0.348], ["O", 0.1327, 0.6446, 0.1081], ["O", 0.527, 0.6226, 0.8872], ["Mg", 0.7736, 0.1269, 0.1714], ["O", 0.6908, 0.9564, 0.4753], ["Mg", 0.9629, 0.4114, 0.5159], ["O", 0.1259, 0.3393, 0.9857], ["Mg", 0.8217, 0.0232, 0.3879], ["Mg", 0.729, 0.8067, 0.1736], ["Mg", 0.0154, 0.8594, 0.2759]]}, "run_times": ["r²SCAN and HSE06 on the channel's crystal in our DFT code (8 atoms): 26 s on 16 vCPUs (Intel Xeon).", "melt, quench and vibrations of the glass with PET-MAD, 6 runs (127 atoms): 2,416 to 4,914 s each on 4 vCPUs (AMD EPYC).", "r²SCAN relaxation of the glass in our DFT code, 6 runs (127 atoms): 171 to 500 s each on 16 vCPUs (AMD EPYC, Intel Xeon).", "levels of the glass in our DFT code, once with HSE06 and twice with dielectric-dependent PBE0, 6 runs (127 atoms): 329 to 1,251 s each on 16 vCPUs (AMD EPYC, Intel Xeon).", "melt and quench of the insulator on the channel with PET-MAD, 10 runs (235 atoms): 672 to 1,534 s each on 16 vCPUs (AMD EPYC, Intel Xeon).", "r²SCAN relaxation of the stack in our DFT code, 10 runs (235 atoms): 161 to 289 s each on 16 vCPUs (AMD EPYC, Intel Xeon)."]}